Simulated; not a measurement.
{"formula": "IrSn3S", "space_group": "C2/c", "property": "Mössbauer parameters", "of": {"nucleus": "119Sn"}, "method": {"name": "r²SCAN", "program": "dft", "known_error": "In our tests its isomer shifts missed 27 measured ones by 0.12 mm/s on average, and its splittings were typically a quarter off, and too large for tin(II)."}, "notes": ["The parameters are for atoms at rest. Velocities are for the γ ray of 23.87 keV. The splitting has the sign of eQVzz, for the excited level's tabulated quadrupole moment Q of −132 mb (Stone, IAEA, INDC(NDS)-0833, 2021). A site's number counts its element's sites in the structure's order.", "The isomer shift is against CaSnO₃ or SnO₂, from the density at the nucleus by a straight line that is fitted to the measured shifts of 27 sites. How well it ranks similar crystals hasn't been tested.", "Spin–orbit coupling is left out, which can move the gradients at and beside Ir and Sn. In our tests it moved some heavy elements' by next to nothing, and Bi's in Bi₂Se₃ by over half.", "The remaining notes are on the crystal's structure and ground state.", "The ground state's two gaps alone don't show whether spin–orbit coupling has inverted the bands."], "caution": "The crystal's structure or ground state is in some doubt; see the notes after the results.", "structure": {"cell": {"a": 11.92, "b": 7.1, "c": 11.949, "beta": 109.49}, "sites": [["Ir", "4c", 0.25, 0.25, 0], ["Ir", "4e", 0, 0.241, 0.25], ["Sn", "8f", 0.0466, 0.1878, 0.0465], ["Sn", "8f", 0.1479, 0.4992, 0.8456], ["Sn", "8f", 0.1688, 0.0014, 0.8366], ["S", "8f", 0.1447, 0.2657, 0.6503]], "relaxed_in": "r²SCAN", "starting_structure": "a calculated one from the Alexandria database"}, "values": {"sites": {"Sn1": {"isomer_shift_mm_per_s": 2.16, "quadrupole_splitting_mm_per_s": -3.02, "Vzz_1e21_V_per_m2": 35.2, "asymmetry": 0.46, "Vzz_axis": "at 76° to its shortest bond (to Ir)"}, "Sn2": {"isomer_shift_mm_per_s": 2.45, "quadrupole_splitting_mm_per_s": 4.74, "Vzz_1e21_V_per_m2": -57.0, "asymmetry": 0.14, "Vzz_axis": "towards a neighbouring Ir"}, "Sn3": {"isomer_shift_mm_per_s": 2.37, "quadrupole_splitting_mm_per_s": 4.25, "Vzz_1e21_V_per_m2": -51.1, "asymmetry": 0.16, "Vzz_axis": "at 18° to its shortest bond (to Ir)"}}, "mean_isomer_shift_mm_per_s": 2.33}, "ground_state": {"method": "r²SCAN", "program": "dft", "energy_above_hull_meV_per_atom": 15, "magnetic_order": "none"}, "notes_on_the_results": {"notes": ["By Löwdin's projections, Sn1's valence shell holds 1.53 s and 2.41 p electrons, of which the p orbital along the axis of Vzz holds 0.56 electrons, and the two across it 0.93 each on average; Sn2's valence shell holds 1.58 s and 2.23 p electrons, of which the p orbital along the axis of Vzz holds 1.07 electrons, and the two across it 0.58 each on average; Sn3's valence shell holds 1.56 s and 2.23 p electrons, of which the p orbital along the axis of Vzz holds 1.06 electrons, and the two across it 0.59 each on average. These counts move charge from anions to cations, so they compare only between sites with like neighbours, and to about 0.03 electron. In our tests such counts followed large changes of a gradient, but not always those of about 10%. In a few test crystals an s electron was worth about +3.6 mm/s of shift, and a p electron −0.4.", "The remaining notes are on the crystal's structure and ground state.", "In r²SCAN, a gap as narrow as this crystal's is often half the real one, or less."]}, "run_times": {"this_property": ["r²SCAN single point with electric field gradients (20 atoms, 96 k-points): 32 s on 16 vCPUs (Intel Xeon).", "r²SCAN single point (20 atoms, 96 k-points): 35 s on 16 vCPUs (Intel Xeon).", "Together these used 18 vCPU-minutes."]}}